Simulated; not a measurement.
{"title": "The residual resistivity of amorphous NbSi2", "composition, at.%": {"Nb": 33.3, "Si": 66.7}, "the perfect crystal": "NbSi2 (C40), P6_222 (180)", "series": ["The residual resistivity of amorphous Nb–Si", "The residual resistivity of NbSi2 (C40) as it loses its order", "The residual resistivity of amorphous silicides"], "method": "The Kubo–Greenwood formula, summed by our own script on the levels and velocities of plane-wave PAW DFT in VASP 6.6.1, in r²SCAN, PBEsol and LDA, all on structures that PBEsol relaxed at 400 eV on 2×2×2 k-points. Each method has one self-consistent run on each cell, on 8 other inequivalent k-points, at 400 eV, with a Gaussian smearing of 0.1 eV and the PBE PAW datasets Si and Nb_pv. The runs have no spin, and no moments were tried. A periodic cell conducts perfectly by itself, so each one's conductivity, as a mean over directions, was summed with an added scattering rate η of 0.1 to 0.5 eV (a Lorentzian's half width), and fitted to 1/(ρ + aη) + cη. The result is the cells' mean ρ, and the extrapolation is our own. The atoms are at rest, so it leaves out phonons, as well as grain boundaries, surfaces, spin–orbit coupling and localisation beyond the cell.", "structures found by": "Three glasses of 141 atoms in a cube were quenched on the learned potential PET-MAD-XS, which has no spin, with every mass set to 40 u. Each random packing was held at 4200 K for 4 ps, cooled to 1260 K at a fixed volume, in 20 ps, and then further at zero pressure. The learned potential PET-MAD relaxed its atoms, and PBEsol then relaxed those and its volume. That is a far faster quench than any real one, and a deposited film may be less dense, differently ordered, partly crystalline or of several phases.", "our tests": "We haven't tested the size of the glass's cell, or the speed of its quench.", "lab check": "This method missed its lab check on glasses. r²SCAN (or PBEsol, for one with moments) was off by a factor of 1.5 on average, where our limit for passing is 1.35, against the measured resistivities of 14 amorphous alloys of transition metals with Si, Al or N. It was too low for 12 of them, and sevenfold too low for the richest in Si. It also put two of Ti with Si in the wrong order, among three pairs that differ only in composition. All were of two elements, only one had N, and none had Cu, Ru, Rh, Ir, B, C, O or two transition metals.", "doubts": ["In our lab check, glasses with 65% of Si or more came out too low, by up to sevenfold."], "results": {"r²SCAN": {"the residual resistivity, in µΩ·cm": 210, "the same from each cell alone, µΩ·cm": [205, 222, 204], "the same from η of 0.2 to 0.6 eV, µΩ·cm": 211, "states at the Fermi level, per eV and atom": 0.42, "the perfect crystal's states there": 0.37, "energy over the perfect crystal, eV per atom": 0.38}, "PBEsol": {"the residual resistivity, in µΩ·cm": 201, "the same from each cell alone, µΩ·cm": [196, 215, 193], "the same from η of 0.2 to 0.6 eV, µΩ·cm": 201, "states at the Fermi level, per eV and atom": 0.46, "the perfect crystal's states there": 0.4, "energy over the perfect crystal, eV per atom": 0.394}, "LDA": {"the residual resistivity, in µΩ·cm": 201, "the same from each cell alone, µΩ·cm": [195, 214, 193], "the same from η of 0.2 to 0.6 eV, µΩ·cm": 201, "states at the Fermi level, per eV and atom": 0.46, "the perfect crystal's states there": 0.4, "energy over the perfect crystal, eV per atom": 0.392}}, "the methods' range, as % of their mean": 4, "each element's rough share of the states at the Fermi level within the atoms' spheres, in r²SCAN, %": {"Nb": 81, "Si": 19}, "the relaxed cells, in PBEsol": {"density, g/cm³": 5.32, "the perfect crystal's density, g/cm³": 5.71, "swelling over the perfect crystal with as many atoms, % by volume (unsure by 0.5 points or more)": 7.3, "shortest and typical distance from an atom of the first element to the nearest of the second, Å": {"Nb–Nb": [2.74, 3.08], "Nb–Si": [2.41, 2.55], "Si–Si": [2.26, 2.43]}}, "the first cell": {"vectors, Å": [[12.995, 0.0, 0.0], [0.0, 12.995, 0.0], [0.0, 0.0, 12.995]], "atoms, Å": [["Si", 11.06, 6.4, 4.67], ["Si", 11.43, 5.06, 7.57], ["Si", 2.14, 6.27, 4.54], ["Si", 0.58, 3.25, 1.55], ["Si", 5.47, 8.25, 11.22], ["Si", 0.54, 9.19, 10.62], ["Si", 12.84, 12.59, 12.6], ["Si", 6.25, 2.39, 3.43], ["Si", 0.48, 10.86, 4.26], ["Si", 2.77, 4.5, 11.24], ["Si", 6.66, 11.75, 2.11], ["Si", 4.26, 12.58, 9.1], ["Si", 7.23, 9.22, 5.09], ["Si", 2.98, 9.29, 11.81], ["Si", 7.57, 7.97, 1.79], ["Si", 10.03, 12.15, 12.69], ["Si", 10.66, 12.38, 4.18], ["Si", 12.47, 0.99, 8.47], ["Si", 4.55, 6.05, 11.1], ["Si", 1.22, 2.62, 4.05], ["Si", 10.8, 1.63, 3.48], ["Si", 11.81, 6.17, 0.93], ["Si", 6.94, 8.22, 7.85], ["Si", 0.25, 12.25, 6.26], ["Si", 2.68, 9.82, 2.59], ["Si", 9.77, 11.74, 6.3], ["Si", 11.01, 4.07, 1.63], ["Si", 11.25, 9.78, 9.98], ["Si", 8.86, 9.63, 6.97], ["Si", 4.25, 5.34, 4.75], ["Si", 10.27, 2.2, 11.33], ["Si", 12.56, 3.58, 5.65], ["Si", 1.16, 0.82, 1.34], ["Si", 2.07, 0.46, 11.82], ["Si", 6.66, 0.08, 8.15], ["Si", 8.61, 10.82, 3.76], ["Si", 10.14, 8.31, 1.0], ["Si", 11.36, 11.91, 8.05], ["Si", 5.85, 4.66, 9.43], ["Si", 2.38, 12.2, 2.77], ["Si", 8.72, 2.31, 5.04], ["Si", 10.72, 4.08, 4.1], ["Si", 9.73, 6.03, 9.31], ["Si", 9.52, 9.84, 11.62], ["Si", 4.56, 1.3, 11.55], ["Si", 5.0, 10.13, 4.06], ["Si", 6.15, 9.73, 0.5], ["Si", 8.67, 0.78, 7.01], ["Si", 8.47, 0.97, 9.68], ["Si", 3.28, 7.25, 0.08], ["Si", 10.61, 12.88, 10.54], ["Si", 7.08, 1.88, 11.41], ["Si", 3.9, 0.05, 0.98], ["Si", 4.06, 2.11, 2.35], ["Si", 0.26, 7.87, 12.67], ["Si", 0.81, 5.45, 8.79], ["Si", 9.44, 4.62, 6.13], ["Si", 7.17, 6.96, 9.99], ["Si", 4.67, 12.06, 6.15], ["Si", 7.54, 0.25, 4.06], ["Si", 2.7, 0.07, 5.06], ["Si", 7.13, 3.28, 7.64], ["Si", 11.66, 12.21, 1.63], ["Si", 8.15, 5.62, 3.29], ["Si", 7.57, 5.35, 11.85], ["Si", 7.99, 6.68, 5.44], ["Si", 2.5, 11.51, 10.42], ["Si", 10.77, 9.52, 5.39], ["Si", 6.96, 4.11, 0.92], ["Si", 4.64, 8.56, 1.97], ["Si", 2.79, 8.79, 8.11], ["Si", 12.58, 8.53, 6.54], ["Si", 7.13, 10.06, 10.59], ["Si", 0.5, 9.45, 1.63], ["Si", 5.39, 4.97, 2.72], ["Si", 5.59, 6.69, 6.27], ["Si", 3.8, 1.47, 7.19], ["Si", 7.53, 12.27, 12.86], ["Si", 10.17, 2.95, 7.91], ["Si", 2.59, 9.62, 5.54], ["Si", 2.67, 6.36, 7.5], ["Si", 12.47, 3.73, 12.39], ["Si", 9.92, 4.84, 11.81], ["Si", 3.88, 4.88, 0.66], ["Si", 11.75, 7.64, 2.8], ["Si", 3.12, 3.5, 9.12], ["Si", 0.25, 10.31, 7.89], ["Si", 6.42, 10.69, 8.33], ["Si", 0.72, 3.06, 8.84], ["Si", 12.96, 5.95, 11.06], ["Si", 2.1, 4.1, 6.44], ["Si", 8.87, 1.84, 0.28], ["Si", 4.63, 11.15, 12.25], ["Si", 1.89, 6.96, 2.26], ["Nb", 11.51, 4.15, 9.97], ["Nb", 9.12, 5.88, 0.92], ["Nb", 6.0, 7.34, 3.79], ["Nb", 4.8, 7.05, 8.72], ["Nb", 5.43, 3.79, 11.84], ["Nb", 12.76, 1.6, 10.95], ["Nb", 12.97, 5.27, 3.29], ["Nb", 7.21, 11.57, 6.02], ["Nb", 5.34, 2.04, 9.17], ["Nb", 0.85, 8.44, 4.03], ["Nb", 8.89, 11.43, 8.96], ["Nb", 2.07, 11.24, 0.21], ["Nb", 6.88, 4.29, 5.09], ["Nb", 4.4, 9.99, 9.71], ["Nb", 0.02, 11.69, 10.13], ["Nb", 2.22, 7.16, 10.4], ["Nb", 7.8, 8.07, 12.18], ["Nb", 0.33, 6.12, 6.28], ["Nb", 11.9, 10.11, 12.77], ["Nb", 1.28, 5.54, 0.26], ["Nb", 6.27, 1.48, 6.05], ["Nb", 11.21, 10.18, 2.93], ["Nb", 11.53, 1.63, 0.9], ["Nb", 10.14, 7.28, 6.79], ["Nb", 10.79, 7.4, 11.59], ["Nb", 2.67, 4.29, 2.8], ["Nb", 8.79, 3.11, 2.51], ["Nb", 4.99, 9.34, 6.6], ["Nb", 12.08, 7.39, 8.98], ["Nb", 4.65, 4.38, 7.17], ["Nb", 9.21, 8.08, 3.69], ["Nb", 8.68, 10.36, 1.15], ["Nb", 9.09, 8.55, 9.28], ["Nb", 7.62, 5.77, 7.78], ["Nb", 2.17, 1.01, 9.24], ["Nb", 3.82, 2.69, 4.86], ["Nb", 4.94, 12.9, 3.62], ["Nb", 6.31, 12.49, 10.66], ["Nb", 5.8, 6.53, 0.56], ["Nb", 1.23, 1.61, 6.5], ["Nb", 6.26, 1.41, 0.86], ["Nb", 8.39, 3.59, 9.89], ["Nb", 0.11, 0.26, 3.78], ["Nb", 2.86, 2.58, 0.14], ["Nb", 2.53, 11.45, 7.5], ["Nb", 11.15, 1.08, 6.21], ["Nb", 9.15, 0.02, 2.09]]}, "run_times": ["melting and quenching, on the learned potential PET-MAD-XS, 3 runs (141 atoms): 760 to 1,144 s each on 4 vCPUs (AMD EPYC, Intel Xeon).", "relaxations with the learned potential PET-MAD, and not DFT, 4 runs (141 to 189 atoms): 21 to 30 s each on 4 vCPUs (Intel Xeon).", "PBEsol relaxation, in VASP, 8 runs (141 to 189 atoms): 319 to 1,922 s each on 32 vCPUs (AMD EPYC, Intel Xeon).", "r²SCAN single point with optical matrix elements, in VASP, 6 runs (141 to 189 atoms): 971 to 2,365 s each on 32 vCPUs (AMD EPYC, Intel Xeon).", "PBEsol single point with optical matrix elements, in VASP, 6 runs (141 to 189 atoms): 534 to 1,901 s each on 32 vCPUs (AMD EPYC, Intel Xeon).", "LDA single point with optical matrix elements, in VASP, 6 runs (141 to 189 atoms): 672 to 1,474 s each on 32 vCPUs (AMD EPYC)."]}